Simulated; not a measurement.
{"material": "amorphous Al₂O₃ on InP", "family": "amorphous insulators on silicon, germanium and other cubic channels", "design": {"channel": "InP", "host": "Al", "guest": null, "share": 0.4, "nitrogen": 0}, "what": "one periodic stack of amorphous Al₂O₃ and InP(001), with two interfaces", "formula": "Al68In48O114P40", "method": "A stack is periodic, with two abrupt interfaces on InP(001), and has no native oxide, interlayer, hydrogen or fixed charge. Both of the channel's faces end in In. The insulator has just enough extra anions to take the electrons of the faces' cut bonds. The insulator was melted and quenched between the faces by the learned potential PET-MAD, with every mass set to 25 u, under restraints that keep the channel whole, its back bonds free of anions, the anions apart and the film unpolarised. Then r²SCAN relaxed it for up to about eight steps at one k-point, with the channel's inner planes held, and lined up the two sides by the potentials at their atoms. The insulator's edges are medians over 6 cells of the glass alone, which PET-MAD quenched and r²SCAN relaxed. They are from PBE0 with 1/ε∞ of exact exchange, in one snapshot of PET-MAD's zero-point and 300 K vibrations. The channel's edges are HSE06's at r²SCAN's lattice, with the valence edge raised as spin–orbit coupling raises r²SCAN's. The code is our DFT code, but for the channel's lattice and spin–orbit shift and the glass's ε∞, which are VASP's.", "check_against_measurements": {"summary": "This method failed its check, against internal photoemission from one group on 12 channels and photoemission from seven groups on silicon. Between channels, a change in the insulator's conduction edge over the channel's valence edge was 0.68 eV off (root mean square), where 0.5 was allowed and predicting no change gives 0.70. A change of insulator was 0.69 eV off for electrons, against 0.64, and 0.87 for holes, against 0.92. Without silica, both were about twice as far off as predicting no change. Against internal photoemission, the conduction edges of insulators other than silica lay 0.5 eV too low on silicon, on average, and 0.5 eV too high on germanium. Barriers for holes were 0.7 eV too high on average, and Al₂O₃'s and HfO₂'s on silicon 0.9 to 2.3 eV too high. Nine of the alloy channels weren't compared, SiGe among them. The channel's gap, which the barrier for electrons subtracts, is unchecked, as are the density, the permittivity and the bonds.", "properties": {}}, "caveats": ["The potential feels no long-range field, and it sets where the ions near the interface end up, and so the interface's dipole. Melting eight pairs again in r²SCAN moved their mean barriers by up to 0.7 eV, and the standard errors leave that out.", "A stack has a gap if r²SCAN gives it over 0.3 eV at its one k-point. The others are averaged in, and the mean is unsound if they are the majority.", "By our own rule, a cell is partly crystallised if its cations' strongest Bragg peak is over half a perfect crystal's. Glassy ones have 0.15 to 0.4 of it, and some lie between.", "The hybrid's gaps of these glasses can miss those of real films by about 2 eV either way. Silica's is 9.9 eV against a measured 8.9 (Afanas'ev and Stesmans, 2000)."], "against_photoemission": "In this design's mean, the insulator's conduction edge over the channel's valence edge is 0.21 eV above one group's measured value, and the barrier for holes is 0.99 eV above what follows from that group's gap of the insulator.", "this_stack": {"electron_barrier_ev": 3.365, "hole_barrier_ev": 2.556, "r2scan_gap_at_one_k_point_ev": 1.532}, "mean_of_all_stacks": {"electron_barrier_ev": 2.929, "hole_barrier_ev": 2.992, "percent_with_a_gap": 100.0}, "partly_crystallised": false, "strongest_bragg_peak_of_the_cations": 0.194, "mean_atom_of_the_channel_faces": {"bonds_to_insulator_anions": 2.375, "bonds_to_insulator_cations": 0.312, "bonds_along_the_face": 0.0, "share_with_under_four_bonds": 0.062}, "largest_force_left_ev_angstrom": 0.063, "quench_ps": 13.8, "structure_from_learned_potential": {"lattice_angstrom": [[11.81, 0.0, 0.0], [0.0, 11.81, 0.0], [0.0, 0.0, 32.515]], "sites_fractional": [["In", 0.0195, 0.9899, 0.4635], ["In", 0.2442, 0.2522, 0.4525], ["In", 0.0143, 0.5496, 0.4502], ["In", 0.2656, 0.7427, 0.4555], ["In", 0.5581, 0.0377, 0.4588], ["In", 0.7749, 0.2577, 0.4299], ["In", 0.539, 0.5073, 0.4786], ["In", 0.7754, 0.7837, 0.4436], ["P", 0.1268, 0.3922, 0.4106], ["P", 0.391, 0.1328, 0.4139], ["P", 0.1417, 0.8783, 0.412], ["P", 0.3971, 0.6177, 0.4144], ["P", 0.6279, 0.3982, 0.4117], ["P", 0.9077, 0.1138, 0.404], ["P", 0.6286, 0.8931, 0.4055], ["P", 0.8816, 0.6428, 0.4017], ["In", 0.0127, 0.2597, 0.3622], ["In", 0.2614, 0.0094, 0.3658], ["In", 0.0168, 0.7663, 0.3612], ["In", 0.2618, 0.5105, 0.3649], ["In", 0.5039, 0.2598, 0.3652], ["In", 0.7611, 0.0092, 0.3611], ["In", 0.5001, 0.7527, 0.3651], ["In", 0.7531, 0.5069, 0.3618], ["P", 0.125, 0.125, 0.3178], ["P", 0.375, 0.375, 0.3178], ["P", 0.125, 0.625, 0.3178], ["P", 0.375, 0.875, 0.3178], ["P", 0.625, 0.125, 0.3178], ["P", 0.875, 0.375, 0.3178], ["P", 0.625, 0.625, 0.3178], ["P", 0.875, 0.875, 0.3178], ["In", 0.0, 0.0, 0.2724], ["In", 0.25, 0.25, 0.2724], ["In", 0.0, 0.5, 0.2724], ["In", 0.25, 0.75, 0.2724], ["In", 0.5, 0.0, 0.2724], ["In", 0.75, 0.25, 0.2724], ["In", 0.5, 0.5, 0.2724], ["In", 0.75, 0.75, 0.2724], ["P", 0.125, 0.375, 0.227], ["P", 0.375, 0.125, 0.227], ["P", 0.125, 0.875, 0.227], ["P", 0.375, 0.625, 0.227], ["P", 0.625, 0.375, 0.227], ["P", 0.875, 0.125, 0.227], ["P", 0.625, 0.875, 0.227], ["P", 0.875, 0.625, 0.227], ["In", 0.0, 0.25, 0.1816], ["In", 0.25, 0.0, 0.1816], ["In", 0.0, 0.75, 0.1816], ["In", 0.25, 0.5, 0.1816], ["In", 0.5, 0.25, 0.1816], ["In", 0.75, 0.0, 0.1816], ["In", 0.5, 0.75, 0.1816], ["In", 0.75, 0.5, 0.1816], ["P", 0.125, 0.125, 0.1362], ["P", 0.375, 0.375, 0.1362], ["P", 0.125, 0.625, 0.1362], ["P", 0.375, 0.875, 0.1362], ["P", 0.625, 0.125, 0.1362], ["P", 0.875, 0.375, 0.1362], ["P", 0.625, 0.625, 0.1362], ["P", 0.875, 0.875, 0.1362], ["In", 0.0032, 0.9977, 0.0877], ["In", 0.2511, 0.241, 0.0906], ["In", 0.9981, 0.5007, 0.092], ["In", 0.2535, 0.7449, 0.0934], ["In", 0.4999, 0.0041, 0.0896], ["In", 0.7446, 0.2518, 0.0886], ["In", 0.5082, 0.4934, 0.091], ["In", 0.7495, 0.7517, 0.0923], ["P", 0.1133, 0.3606, 0.0493], ["P", 0.3641, 0.1047, 0.0388], ["P", 0.1275, 0.8518, 0.046], ["P", 0.3754, 0.6157, 0.0486], ["P", 0.6284, 0.3825, 0.0366], ["P", 0.8633, 0.1194, 0.043], ["P", 0.6314, 0.8797, 0.0457], ["P", 0.8742, 0.6286, 0.0493], ["In", 0.9672, 0.2658, 0.0008], ["In", 0.2717, 0.919, 0.9945], ["In", 0.9961, 0.7324, 0.9946], ["In", 0.2321, 0.4985, 0.0101], ["In", 0.4526, 0.2815, 0.0089], ["In", 0.7764, 0.9635, 0.9947], ["In", 0.5113, 0.7385, 0.0087], ["In", 0.7724, 0.5297, 0.9899], ["O", 0.2843, 0.9325, 0.8043], ["O", 0.1991, 0.367, 0.8089], ["Al", 0.6125, 0.6478, 0.9246], ["O", 0.3158, 0.3919, 0.5901], ["O", 0.3418, 0.3849, 0.8891], ["Al", 0.0674, 0.4805, 0.655], ["Al", 0.6678, 0.4992, 0.8561], ["O", 0.8635, 0.3804, 0.5619], ["O", 0.2243, 0.4867, 0.6561], ["Al", 0.2029, 0.7371, 0.7099], ["O", 0.686, 0.4088, 0.8073], ["O", 0.8628, 0.3031, 0.4873], ["Al", 0.7087, 0.3937, 0.5615], ["Al", 0.5687, 0.1598, 0.561], ["Al", 0.7479, 0.7553, 0.7502], ["O", 0.6262, 0.0703, 0.6009], ["Al", 0.966, 0.8671, 0.8579], ["Al", 0.2989, 0.9974, 0.5973], ["O", 0.5272, 0.2632, 0.7373], ["Al", 0.2795, 0.1259, 0.8758], ["O", 0.4429, 0.9572, 0.5814], ["O", 0.1365, 0.1354, 0.6762], ["O", 0.9134, 0.4042, 0.7706], ["O", 0.2465, 0.7589, 0.6567], ["O", 0.6339, 0.7756, 0.8949], ["O", 0.4181, 0.1695, 0.8745], ["Al", 0.623, 0.1202, 0.6533], ["Al", 0.0536, 0.1154, 0.7231], ["Al", 0.6685, 0.7754, 0.6701], ["O", 0.5491, 0.773, 0.5716], ["Al", 0.9249, 0.4164, 0.5153], ["O", 0.0208, 0.9614, 0.8968], ["Al", 0.5667, 0.3621, 0.7778], ["O", 0.3324, 0.1047, 0.7268], ["Al", 0.285, 0.1189, 0.6754], ["O", 0.5367, 0.0513, 0.6868], ["O", 0.2703, 0.5958, 0.8959], ["O", 0.6725, 0.5014, 0.5275], ["Al", 0.8473, 0.8019, 0.608], ["Al", 0.1335, 0.588, 0.5288], ["O", 0.9444, 0.005, 0.7227], ["Al", 0.0604, 0.2476, 0.9091], ["O", 0.6307, 0.7001, 0.7173], ["O", 0.8731, 0.8284, 0.7717], ["O", 0.3761, 0.5291, 0.8204], ["O", 0.4674, 0.6134, 0.9184], ["O", 0.468, 0.239, 0.5824], ["Al", 0.3982, 0.5222, 0.8779], ["O", 0.8202, 0.5423, 0.8446], ["O", 0.8313, 0.6993, 0.6612], ["O", 0.1883, 0.1314, 0.831], ["O", 0.3095, 0.8465, 0.7213], ["Al", 0.7843, 0.1941, 0.5125], ["O", 0.7707, 0.6031, 0.7613], ["O", 0.99, 0.8196, 0.6319], ["Al", 0.324, 0.392, 0.5349], ["Al", 0.6916, 0.3653, 0.6547], ["O", 0.0781, 0.1431, 0.5651], ["O", 0.6378, 0.6513, 0.9776], ["O", 0.101, 0.7876, 0.8648], ["O", 0.5155, 0.9154, 0.8387], ["O", 0.2758, 0.5408, 0.5318], ["Al", 0.6582, 0.5581, 0.7267], ["O", 0.5797, 0.6198, 0.8388], ["Al", 0.0109, 0.5026, 0.9471], ["O", 0.0815, 0.4266, 0.7074], ["Al", 0.0126, 0.0096, 0.948], ["O", 0.0196, 0.2645, 0.8598], ["Al", 0.7902, 0.0015, 0.7189], ["O", 0.7472, 0.9573, 0.935], ["Al", 0.8769, 0.1638, 0.66], ["Al", 0.9721, 0.7315, 0.6756], ["O", 0.1186, 0.6621, 0.4812], ["O", 0.7086, 0.8582, 0.6237], ["O", 0.9934, 0.1606, 0.9479], ["O", 0.5876, 0.2654, 0.6596], ["O", 0.5068, 0.0983, 0.5169], ["O", 0.0649, 0.4594, 0.5175], ["O", 0.1161, 0.6978, 0.5672], ["Al", 0.0028, 0.894, 0.7544], ["O", 0.9623, 0.0983, 0.6223], ["O", 0.0645, 0.941, 0.526], ["O", 0.7019, 0.7208, 0.4984], ["O", 0.9452, 0.9081, 0.9808], ["O", 0.7179, 0.5546, 0.9075], ["O", 0.8727, 0.7635, 0.8861], ["Al", 0.9139, 0.365, 0.6121], ["Al", 0.3677, 0.9056, 0.8485], ["O", 0.1437, 0.0012, 0.7507], ["O", 0.8189, 0.9337, 0.8505], ["O", 0.9156, 0.4954, 0.6365], ["Al", 0.1523, 0.0056, 0.8061], ["O", 0.1937, 0.8858, 0.5942], ["Al", 0.6008, 0.9184, 0.5893], ["O", 0.4952, 0.7993, 0.6541], ["O", 0.8834, 0.9042, 0.5705], ["O", 0.6635, 0.9184, 0.5366], ["O", 0.6824, 0.2527, 0.5468], ["O", 0.0717, 0.6358, 0.6559], ["Al", 0.8182, 0.4887, 0.7938], ["Al", 0.347, 0.7166, 0.922], ["O", 0.5441, 0.4223, 0.8749], ["Al", 0.7796, 0.5814, 0.628], ["O", 0.8625, 0.0839, 0.5333], ["O", 0.4692, 0.9884, 0.7612], ["Al", 0.1381, 0.6641, 0.8925], ["Al", 0.9731, 0.0323, 0.5689], ["O", 0.393, 0.7777, 0.8747], ["Al", 0.227, 0.4798, 0.7118], ["O", 0.3969, 0.6193, 0.5969], ["Al", 0.3685, 0.6564, 0.5427], ["O", 0.8773, 0.551, 0.498], ["Al", 0.1812, 0.1363, 0.5268], ["O", 0.4776, 0.8875, 0.4923], ["O", 0.7595, 0.0878, 0.6759], ["Al", 0.7809, 0.9296, 0.7994], ["Al", 0.3271, 0.4046, 0.791], ["O", 0.1601, 0.9818, 0.9526], ["O", 0.8934, 0.6203, 0.9525], ["O", 0.0545, 0.329, 0.6243], ["O", 0.0645, 0.2193, 0.7648], ["Al", 0.573, 0.7869, 0.5176], ["O", 0.2084, 0.2062, 0.9132], ["O", 0.2347, 0.6124, 0.733], ["O", 0.3594, 0.2484, 0.6659], ["Al", 0.4842, 0.6046, 0.7951], ["Al", 0.1608, 0.8384, 0.5443], ["O", 0.0551, 0.7856, 0.7188], ["O", 0.2479, 0.2708, 0.5182], ["O", 0.2745, 0.9751, 0.8828], ["O", 0.863, 0.9019, 0.4785], ["Al", 0.8661, 0.6138, 0.8924], ["Al", 0.159, 0.8947, 0.9048], ["O", 0.6995, 0.4524, 0.6102], ["O", 0.1311, 0.1253, 0.4757], ["Al", 0.4529, 0.3071, 0.8632], ["O", 0.4847, 0.6572, 0.509], ["O", 0.0198, 0.5722, 0.8965], ["O", 0.1054, 0.3793, 0.9357], ["O", 0.7091, 0.4557, 0.695], ["O", 0.6713, 0.8271, 0.7909], ["O", 0.5421, 0.5066, 0.758], ["O", 0.449, 0.3228, 0.8086], ["Al", 0.106, 0.2585, 0.8164], ["Al", 0.1295, 0.7567, 0.6202], ["Al", 0.8059, 0.9421, 0.5263], ["O", 0.2864, 0.7762, 0.5218], ["Al", 0.355, 0.2599, 0.6117], ["O", 0.3267, 0.3697, 0.9759], ["Al", 0.5346, 0.8794, 0.7859], ["O", 0.2, 0.767, 0.9308], ["Al", 0.2535, 0.3439, 0.9288], ["Al", 0.3126, 0.97, 0.7514], ["O", 0.4351, 0.39, 0.5009], ["Al", 0.5187, 0.6941, 0.6156], ["O", 0.2516, 0.1483, 0.61], ["Al", 0.9931, 0.3324, 0.7364], ["O", 0.4537, 0.46, 0.6623], ["O", 0.4639, 0.7497, 0.7937], ["Al", 0.4193, 0.9824, 0.5286], ["O", 0.2803, 0.0274, 0.5391], ["Al", 0.7717, 0.6169, 0.5284], ["Al", 0.3496, 0.4976, 0.6275], ["O", 0.7426, 0.039, 0.7675], ["O", 0.812, 0.2814, 0.6371], ["O", 0.7035, 0.1381, 0.4717], ["O", 0.3358, 0.3971, 0.735], ["Al", 0.4864, 0.1123, 0.7306], ["O", 0.3923, 0.8055, 0.9672], ["O", 0.6416, 0.6453, 0.6382], ["O", 0.1043, 0.5841, 0.9795], ["O", 0.8133, 0.6636, 0.5793], ["Al", 0.4509, 0.3402, 0.6944], ["Al", 0.3632, 0.8523, 0.6694], ["O", 0.9043, 0.4091, 0.9716], ["Al", 0.7583, 0.8646, 0.8947], ["O", 0.9484, 0.2221, 0.7019], ["Al", 0.5354, 0.764, 0.8524], ["Al", 0.0974, 0.1794, 0.6212], ["O", 0.7475, 0.8625, 0.7074], ["O", 0.3247, 0.9872, 0.652], ["O", 0.0258, 0.9301, 0.8101]]}, "structure_after_r2scan": {"lattice_angstrom": [[11.81, 0.0, 0.0], [0.0, 11.81, 0.0], [0.0, 0.0, 32.515]], "sites_fractional": [["In", 0.0096, 0.9893, 0.4635], ["In", 0.2509, 0.2577, 0.4568], ["In", 0.008, 0.5431, 0.4506], ["In", 0.2616, 0.7417, 0.4572], ["In", 0.5464, 0.0321, 0.4582], ["In", 0.7665, 0.253, 0.4296], ["In", 0.5159, 0.5013, 0.4765], ["In", 0.7658, 0.7761, 0.444], ["P", 0.1262, 0.3885, 0.4121], ["P", 0.386, 0.1328, 0.4141], ["P", 0.1379, 0.8769, 0.4131], ["P", 0.3918, 0.6173, 0.4144], ["P", 0.6219, 0.3955, 0.4117], ["P", 0.903, 0.1125, 0.4042], ["P", 0.6231, 0.8897, 0.4054], ["P", 0.8777, 0.6396, 0.4019], ["In", 0.0122, 0.2582, 0.3633], ["In", 0.258, 0.0076, 0.3666], ["In", 0.0148, 0.7638, 0.3622], ["In", 0.258, 0.5069, 0.3655], ["In", 0.5018, 0.2571, 0.3652], ["In", 0.7578, 0.0057, 0.3616], ["In", 0.4975, 0.75, 0.365], ["In", 0.75, 0.5036, 0.3622], ["P", 0.125, 0.125, 0.3178], ["P", 0.375, 0.375, 0.3178], ["P", 0.125, 0.625, 0.3178], ["P", 0.375, 0.875, 0.3178], ["P", 0.625, 0.125, 0.3178], ["P", 0.875, 0.375, 0.3178], ["P", 0.625, 0.625, 0.3178], ["P", 0.875, 0.875, 0.3178], ["In", 0.0, 0.0, 0.2724], ["In", 0.25, 0.25, 0.2724], ["In", 0.0, 0.5, 0.2724], ["In", 0.25, 0.75, 0.2724], ["In", 0.5, 0.0, 0.2724], ["In", 0.75, 0.25, 0.2724], ["In", 0.5, 0.5, 0.2724], ["In", 0.75, 0.75, 0.2724], ["P", 0.125, 0.375, 0.227], ["P", 0.375, 0.125, 0.227], ["P", 0.125, 0.875, 0.227], ["P", 0.375, 0.625, 0.227], ["P", 0.625, 0.375, 0.227], ["P", 0.875, 0.125, 0.227], ["P", 0.625, 0.875, 0.227], ["P", 0.875, 0.625, 0.227], ["In", 0.0, 0.25, 0.1816], ["In", 0.25, 0.0, 0.1816], ["In", 0.0, 0.75, 0.1816], ["In", 0.25, 0.5, 0.1816], ["In", 0.5, 0.25, 0.1816], ["In", 0.75, 0.0, 0.1816], ["In", 0.5, 0.75, 0.1816], ["In", 0.75, 0.5, 0.1816], ["P", 0.125, 0.125, 0.1362], ["P", 0.375, 0.375, 0.1362], ["P", 0.125, 0.625, 0.1362], ["P", 0.375, 0.875, 0.1362], ["P", 0.625, 0.125, 0.1362], ["P", 0.875, 0.375, 0.1362], ["P", 0.625, 0.625, 0.1362], ["P", 0.875, 0.875, 0.1362], ["In", 0.002, 0.9974, 0.0877], ["In", 0.2504, 0.2406, 0.09], ["In", 0.997, 0.5011, 0.0918], ["In", 0.2513, 0.7464, 0.0929], ["In", 0.4973, 0.0058, 0.0894], ["In", 0.7432, 0.2518, 0.0883], ["In", 0.5057, 0.4947, 0.0905], ["In", 0.7478, 0.7523, 0.0922], ["P", 0.1076, 0.3567, 0.0489], ["P", 0.3599, 0.1033, 0.0376], ["P", 0.1198, 0.8488, 0.0454], ["P", 0.368, 0.6123, 0.0477], ["P", 0.623, 0.3816, 0.0361], ["P", 0.8578, 0.1143, 0.0429], ["P", 0.6239, 0.876, 0.0457], ["P", 0.8668, 0.6238, 0.0489], ["In", 0.96, 0.262, 0.0005], ["In", 0.2635, 0.9173, 0.9938], ["In", 0.987, 0.7262, 0.9943], ["In", 0.2231, 0.4956, 0.0089], ["In", 0.446, 0.2819, 0.0074], ["In", 0.7663, 0.9584, 0.9945], ["In", 0.5013, 0.7373, 0.0077], ["In", 0.76, 0.5255, 0.9897], ["O", 0.2675, 0.9254, 0.8038], ["O", 0.1776, 0.3595, 0.8099], ["Al", 0.5971, 0.6397, 0.924], ["O", 0.3037, 0.3893, 0.5916], ["O", 0.3248, 0.375, 0.8883], ["Al", 0.0478, 0.4748, 0.6547], ["Al", 0.6502, 0.4889, 0.856], ["O", 0.8458, 0.3775, 0.5613], ["O", 0.205, 0.48, 0.6571], ["Al", 0.1841, 0.7317, 0.7096], ["O", 0.6659, 0.4006, 0.8068], ["O", 0.8493, 0.2979, 0.4874], ["Al", 0.6906, 0.3871, 0.5608], ["Al", 0.5516, 0.1539, 0.5605], ["Al", 0.7286, 0.7471, 0.7499], ["O", 0.6089, 0.0629, 0.5998], ["Al", 0.95, 0.8579, 0.8578], ["Al", 0.2824, 0.9926, 0.5969], ["O", 0.5062, 0.2579, 0.7361], ["Al", 0.261, 0.1165, 0.8749], ["O", 0.4263, 0.9513, 0.5807], ["O", 0.1183, 0.1291, 0.6759], ["O", 0.8931, 0.3957, 0.7705], ["O", 0.2282, 0.7533, 0.6564], ["O", 0.6181, 0.7661, 0.8938], ["O", 0.3998, 0.1589, 0.8729], ["Al", 0.608, 0.1108, 0.6524], ["Al", 0.0355, 0.1079, 0.7227], ["Al", 0.6499, 0.7691, 0.6698], ["O", 0.5288, 0.7661, 0.5709], ["Al", 0.9081, 0.4138, 0.5149], ["O", 0.0048, 0.9517, 0.8971], ["Al", 0.5466, 0.3544, 0.7776], ["O", 0.3148, 0.0977, 0.7256], ["Al", 0.2666, 0.1134, 0.6742], ["O", 0.5207, 0.0433, 0.6859], ["O", 0.2552, 0.5866, 0.8959], ["O", 0.6508, 0.4926, 0.5262], ["Al", 0.8285, 0.7949, 0.6075], ["Al", 0.1198, 0.5855, 0.5289], ["O", 0.927, 0.9967, 0.7225], ["Al", 0.0434, 0.2392, 0.9087], ["O", 0.6117, 0.6927, 0.7169], ["O", 0.8546, 0.8198, 0.7712], ["O", 0.3581, 0.5209, 0.8205], ["O", 0.4521, 0.6041, 0.9186], ["O", 0.4474, 0.2351, 0.5787], ["Al", 0.3832, 0.5124, 0.878], ["O", 0.8024, 0.5321, 0.8443], ["O", 0.8128, 0.6932, 0.6604], ["O", 0.1688, 0.1226, 0.8307], ["O", 0.2914, 0.8403, 0.7209], ["Al", 0.7695, 0.1887, 0.5121], ["O", 0.7498, 0.5946, 0.761], ["O", 0.9713, 0.8139, 0.6315], ["Al", 0.3062, 0.3888, 0.5365], ["Al", 0.6728, 0.3574, 0.6537], ["O", 0.0621, 0.1352, 0.5652], ["O", 0.6259, 0.6477, 0.9767], ["O", 0.0849, 0.7784, 0.8647], ["O", 0.4972, 0.9072, 0.8382], ["O", 0.2607, 0.5375, 0.5339], ["Al", 0.6381, 0.5502, 0.7256], ["O", 0.5609, 0.6093, 0.8388], ["Al", 0.9968, 0.4953, 0.9467], ["O", 0.0588, 0.4206, 0.7074], ["Al", 0.0003, 0.0025, 0.9481], ["O", 0.9991, 0.254, 0.8597], ["Al", 0.7731, 0.9935, 0.7184], ["O", 0.7292, 0.9446, 0.9354], ["Al", 0.8591, 0.1573, 0.6595], ["Al", 0.9532, 0.7253, 0.6751], ["O", 0.1122, 0.6575, 0.4806], ["O", 0.6898, 0.8516, 0.623], ["O", 0.979, 0.1528, 0.9479], ["O", 0.5738, 0.2541, 0.6559], ["O", 0.4927, 0.0903, 0.5162], ["O", 0.0485, 0.4587, 0.5162], ["O", 0.0986, 0.6946, 0.567], ["Al", 0.9844, 0.8856, 0.7542], ["O", 0.9448, 0.0919, 0.6221], ["O", 0.0483, 0.9366, 0.5258], ["O", 0.6824, 0.7125, 0.4969], ["O", 0.9329, 0.9008, 0.9805], ["O", 0.7012, 0.5444, 0.9075], ["O", 0.8562, 0.7535, 0.885], ["Al", 0.8963, 0.3597, 0.6115], ["Al", 0.3501, 0.8962, 0.8481], ["O", 0.1265, 0.9946, 0.7505], ["O", 0.803, 0.9259, 0.8504], ["O", 0.897, 0.4899, 0.6358], ["Al", 0.1345, 0.9965, 0.8057], ["O", 0.1749, 0.8827, 0.5944], ["Al", 0.5837, 0.9112, 0.5883], ["O", 0.4776, 0.7946, 0.6542], ["O", 0.8657, 0.8976, 0.5701], ["O", 0.647, 0.9096, 0.5354], ["O", 0.666, 0.2461, 0.546], ["O", 0.0532, 0.6301, 0.6553], ["Al", 0.7978, 0.4803, 0.7933], ["Al", 0.3319, 0.7078, 0.9218], ["O", 0.5267, 0.4119, 0.8748], ["Al", 0.76, 0.5744, 0.6279], ["O", 0.8466, 0.0777, 0.5329], ["O", 0.4518, 0.9818, 0.7604], ["Al", 0.1229, 0.6542, 0.892], ["Al", 0.9562, 0.0255, 0.5691], ["O", 0.377, 0.7689, 0.8743], ["Al", 0.2021, 0.4752, 0.7128], ["O", 0.3793, 0.6144, 0.5986], ["Al", 0.3533, 0.6534, 0.5447], ["O", 0.8584, 0.5467, 0.4972], ["Al", 0.1653, 0.1318, 0.5269], ["O", 0.459, 0.8797, 0.4911], ["O", 0.7435, 0.0786, 0.6751], ["Al", 0.7643, 0.9214, 0.7993], ["Al", 0.3055, 0.3973, 0.7924], ["O", 0.147, 0.9729, 0.9523], ["O", 0.8799, 0.6124, 0.9514], ["O", 0.0371, 0.324, 0.6235], ["O", 0.045, 0.2116, 0.7647], ["Al", 0.5548, 0.7793, 0.5167], ["O", 0.1914, 0.1974, 0.9126], ["O", 0.2126, 0.6074, 0.7335], ["O", 0.3424, 0.2434, 0.6661], ["Al", 0.4659, 0.5958, 0.7949], ["Al", 0.1442, 0.8348, 0.5445], ["O", 0.0368, 0.7794, 0.7181], ["O", 0.2293, 0.2677, 0.5219], ["O", 0.2571, 0.966, 0.8822], ["O", 0.8501, 0.898, 0.4779], ["Al", 0.8506, 0.6036, 0.8918], ["Al", 0.1429, 0.8847, 0.9047], ["O", 0.6812, 0.4458, 0.6094], ["O", 0.1257, 0.123, 0.4748], ["Al", 0.4354, 0.2966, 0.8626], ["O", 0.4652, 0.6493, 0.5091], ["O", 0.0048, 0.5615, 0.8955], ["O", 0.0898, 0.3702, 0.9358], ["O", 0.6921, 0.4508, 0.6932], ["O", 0.6534, 0.8198, 0.791], ["O", 0.522, 0.498, 0.7572], ["O", 0.4287, 0.3148, 0.8082], ["Al", 0.0855, 0.2498, 0.8165], ["Al", 0.111, 0.7525, 0.6202], ["Al", 0.7901, 0.9356, 0.5256], ["O", 0.272, 0.7732, 0.5237], ["Al", 0.3415, 0.2553, 0.6118], ["O", 0.3138, 0.3635, 0.9747], ["Al", 0.5164, 0.8724, 0.7854], ["O", 0.1842, 0.7572, 0.9307], ["Al", 0.2376, 0.3345, 0.9285], ["Al", 0.2944, 0.9641, 0.7509], ["O", 0.3986, 0.3843, 0.494], ["Al", 0.5009, 0.6896, 0.616], ["O", 0.2362, 0.1436, 0.6106], ["Al", 0.9727, 0.3241, 0.7364], ["O", 0.4345, 0.4556, 0.6649], ["O", 0.448, 0.741, 0.7933], ["Al", 0.4025, 0.976, 0.5278], ["O", 0.2644, 0.0228, 0.5391], ["Al", 0.7511, 0.6091, 0.5277], ["Al", 0.3318, 0.494, 0.6296], ["O", 0.727, 0.0303, 0.7672], ["O", 0.7963, 0.2755, 0.6364], ["O", 0.6911, 0.1341, 0.4705], ["O", 0.3106, 0.3911, 0.7362], ["Al", 0.4681, 0.1053, 0.7291], ["O", 0.3791, 0.7989, 0.9661], ["O", 0.6226, 0.6388, 0.638], ["O", 0.0913, 0.5769, 0.9787], ["O", 0.7925, 0.6571, 0.5787], ["Al", 0.4202, 0.3395, 0.6977], ["Al", 0.345, 0.8465, 0.6693], ["O", 0.8913, 0.4029, 0.9719], ["Al", 0.7424, 0.8549, 0.8943], ["O", 0.9293, 0.2142, 0.7018], ["Al", 0.5192, 0.7553, 0.8515], ["Al", 0.0801, 0.1736, 0.6209], ["O", 0.7288, 0.855, 0.7071], ["O", 0.3074, 0.9812, 0.6515], ["O", 0.0087, 0.92, 0.8097]]}, "definitions": "The barrier for holes is the channel's valence edge less the insulator's, and that for electrons is the insulator's conduction edge less the channel's. By our own rule, the glass's valence edge passes over one filled level for every 20 anions, which in oxides usually puts it 0.2 to 0.7 eV under the highest, and with nitrogen can put it further. Its conduction edge passes over up to as many empty levels that are spread over fewer than ten atoms.", "run_times": ["r²SCAN and HSE06 on the channel's crystal in our DFT code (8 atoms): 28 s on 16 vCPUs (AMD EPYC).", "melt, quench and vibrations of the glass with PET-MAD, 6 runs (125 atoms): 1,840 to 2,189 s each on 4 vCPUs (Intel Xeon).", "r²SCAN relaxation of the glass in our DFT code, 6 runs (125 atoms): 111 to 282 s each on 16 vCPUs (AMD EPYC, Intel Xeon).", "levels of the glass in our DFT code, once with HSE06 and twice with dielectric-dependent PBE0, 6 runs (125 atoms): 141 to 354 s each on 16 vCPUs (AMD EPYC, Intel Xeon).", "melt and quench of the insulator on the channel with PET-MAD, 10 runs (270 atoms): 1,100 to 2,019 s each on 16 vCPUs (AMD EPYC, Intel Xeon).", "r²SCAN relaxation of the stack in our DFT code, 10 runs (270 atoms): 130 to 333 s each on 16 vCPUs (AMD EPYC, Intel Xeon)."]}